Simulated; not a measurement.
{"formula": "C6H4Cl8N2P4", "space_group": "P2_1/c", "property": "Bader charges", "method": {"name": "r²SCAN+rVV10, with Bader's analysis of the density", "program": "our DFT code", "known_error": "In our tests on over 100 crystals, our DFT code's and VASP's mean charges of an element differed by 0.01 e in the median, and by about 0.3 e at most, in perchlorates, where our DFT code's match a calculation with all the electrons."}, "notes": ["Sites are numbered by element in the order of the structure's list, and are given only where an element's atoms differ by 0.05 e or more.", "A Bader charge is not an oxidation state: in a salt it's usually smaller, and in an alloy it also counts how the atoms share the space.", "Our own script averages the atoms' charges, and gives any maximum of the density on a bond between two like atoms of a non-metal or metalloid to those atoms.", "The remaining notes are on the crystal's structure and ground state.", "In a crystal of molecules, the gap in r²SCAN+rVV10 was typically 35 to 45% narrower than by G₀W₀ in our tests."], "structure": {"cell": {"a": 6.302, "b": 20.183, "c": 7.541, "beta": 113.81}, "sites": [["C", "4e", 0.0417, 0.0617, 0.0871], ["C", "4e", 0.185, 0.5386, 0.5031], ["C", "4e", 0.2269, 0.0233, 0.0905], ["H", "4e", 0.3273, 0.5693, 0.5061], ["H", "4e", 0.4024, 0.0418, 0.1623], ["P", "4e", 0.1135, 0.1988, 0.0764], ["P", "4e", 0.1292, 0.1403, 0.414], ["N", "4e", 0.0853, 0.1255, 0.1786], ["Cl", "4e", 0.1547, 0.5956, 0.0669], ["Cl", "4e", 0.1841, 0.6993, 0.6785], ["Cl", "4e", 0.3517, 0.1733, 0.9621], ["Cl", "4e", 0.375, 0.0697, 0.5576]], "relaxed_in": "r²SCAN+rVV10", "starting_structure": "a measured one from the Crystallography Open Database"}, "values": {"mean_charges_e": {"C": 0.11, "H": 0.08, "P": 1.8, "N": -1.86, "Cl": -0.56}, "charges_of_unlike_sites_e": {"C1": 0.33, "C2": 0.0, "C3": 0.0}, "mean_basin_volumes_Å3": {"C": 10.6, "H": 6.1, "P": 15.7, "N": 13.3, "Cl": 31.6}}, "ground_state": {"method": "r²SCAN+rVV10", "program": "our DFT code", "energy_above_hull_meV_per_atom": 158, "magnetic_order": "none"}, "run_times": {"this_property": ["Our DFT code, r²SCAN+rVV10 single point with Bader charges (48 atoms, 60 k-points): 69 s on 16 vCPUs (AMD EPYC)."]}}